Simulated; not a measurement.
{"formula": "K6Ti2O7", "space_group": "P2_1/c", "property": "Bader charges", "method": {"name": "r²SCAN, with Bader's analysis of the density", "program": "our DFT code", "known_error": "In our tests on over 100 crystals, our DFT code's and VASP's mean charges of an element differed by 0.01 e in the median, and by about 0.3 e at most, in perchlorates, where our DFT code's match a calculation with all the electrons."}, "notes": ["A Bader charge is not an oxidation state: in a salt it's usually smaller, and in an alloy it also counts how the atoms share the space.", "Our own script averages the atoms' charges, and gives any maximum of the density on a bond between two like atoms of a non-metal or metalloid to those atoms.", "The remaining notes are on the crystal's structure and ground state.", "In a wide-gap oxide of Ti, V, Nb, Ta, Mo or W, the gap in r²SCAN is typically 0 to 15% below the measured edge of absorption, by our tests."], "structure": {"cell": {"a": 6.554, "b": 9.266, "c": 11.287, "beta": 123.37}, "sites": [["K", "4e", 0.09, 0.2047, 0.2187], ["K", "4e", 0.2949, 0.5261, 0.0455], ["K", "4e", 0.4427, 0.1563, 0.0669], ["Ti", "4e", 0.1913, 0.6447, 0.6337], ["O", "2a", 0, 0, 0], ["O", "4e", -0.0013, 0.6985, 0.0726], ["O", "4e", 0.2618, 0.5969, 0.8065], ["O", "4e", 0.4654, 0.6748, 0.6356]], "relaxed_in": "r²SCAN", "starting_structure": "a measured one from the Crystallography Open Database"}, "values": {"mean_charges_e": {"K": 0.83, "Ti": 2.14, "O": -1.33}, "mean_basin_volumes_Å3": {"K": 20.8, "Ti": 8.4, "O": 20.0}}, "ground_state": {"method": "r²SCAN", "program": "our DFT code", "energy_above_hull_meV_per_atom": 3, "magnetic_order": "none"}, "run_times": {"this_property": ["Our DFT code, r²SCAN single point with Bader charges (30 atoms, 72 k-points): 20 s on 16 vCPUs (AMD EPYC)."]}}